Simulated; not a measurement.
{"formula": "Pt2Al3", "space_group": "P-3m1", "property": "relaxed structure and ground state", "method": {"name": "optB88-vdW", "program": "VASP 6.6.1", "in_general": "The crystal is relaxed with density functional theory in VASP, a plane-wave PAW code, using optB88-vdW, a nonlocal van der Waals functional, with spin. DFT starts from a learned potential's guess (PET-MAD or PET-OMat) where that lies near the starting structure, and from the starting structure too where the guess goes far. A few collinear magnetic orders are tried wherever a moment survives, and the relaxation keeps the starting symmetry unless such an order lowers it. All this is at 0 K, for perfectly ordered crystals, without zero-point energy, spin–orbit coupling or a Hubbard U. VASP gives the energies, forces and stresses, and our own optimiser moves the atoms and the cell, with the stress corrected for the finite cutoff."}, "values": {"volume_Å3_per_atom": 16.28, "density_g_per_cm3": 9.61, "formation_energy_eV_per_atom": -1.03, "band_gap_eV": 0.0, "magnetic_order": "none"}, "structure": {"cell": {"a": 4.227, "c": 5.259}, "sites": [["Pt", "2d", "1/3", "2/3", 0.171], ["Al", "1a", 0, 0, 0], ["Al", "2d", "1/3", "2/3", 0.6476]], "relaxed_in": "optB88-vdW", "starting_structure": "a calculated one from the Materials Project", "before_relaxation": {"space_group": "P-3m1", "cell": {"a": 4.207, "c": 5.189}, "sites": [["Pt", "2d", "1/3", "2/3", 0.1661], ["Al", "1a", 0, 0, 0], ["Al", "2d", "1/3", "2/3", 0.6468]]}}, "notes_on_the_results": {"notes": ["Relaxed Pt₂Al₃: space group P-3m1, 5 atoms in the primitive cell, 16.28 Å³ per atom, 9.61 g/cm³", "Neighbours: Pt has 8 Al at 2.51 to 2.75 Å. Al1 has 6 Pt at 2.60 Å and 6 Al at 3.06 Å. Al2 has 5 Pt (1 at 2.51, 3 at 2.62 and 1 at 2.75 Å) and 6 Al (3 at 2.89 and 3 at 3.06 Å). The shortest Pt–Pt distance is 3.03 Å.", "Formation energy: −1.030 eV per atom, from fcc Pt (space group Fm-3m) and fcc Al (space group Fm-3m).", "Magnetism: no moments. No lower state came from starting with parallel spins.", "Band gap (optB88-vdW): none, so it is a metal. The density of states at the Fermi level, averaged over about 0.1 eV, is 0.18 per eV per atom."]}, "run_times": {"this_calculation": ["VASP, optB88-vdW single point, 4 runs (5 atoms): from 20 s (72 k-points, spin-polarised, light settings) to 48 s (800 k-points) on 16 vCPUs, summing to 2.1 min.", "The learned potential PET-OMat, finite-difference Hessian to precondition DFT's relaxation (5 atoms): 13 s on 4 vCPUs (AMD EPYC).", "VASP, optB88-vdW relaxation (5 atoms, 288 k-points, 3 steps): 63 s on 16 vCPUs (AMD EPYC).", "VASP, optB88-vdW single point with band energies (5 atoms, 486 k-points, bands at 170 k-points): 52 s on 16 vCPUs (Intel Xeon).", "Together these used 66 vCPU-minutes."]}}